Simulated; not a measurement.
{"layers_of": "CH3O", "formula": "CH3O", "series": "Only the coverage changes.", "face": "NiSi(111)", "about": "Part of a network of reactions for the thermal atomic layer deposition of NiSi on itself. The slab was cut from the crystal at rev-vdW-DF2's lattice (a = 5.156, b = 3.364, c = 5.600 Å), and is 8.2 Å thick, with its lowest 57% of atoms held and Ni and Si outermost. In rev-vdW-DF2 it had the lowest surface energy, by only 1 to 3%, of 39 endings of 9 low-index faces that aren't polar, each in its smallest cell, at chemical potentials midway between those of the film's equilibria with its two neighbouring solids. In rev-vdW-DF2's tests of this slab with Cl, CO and an adatom, a finer k-mesh than the energies' moved an energy of adsorption by up to 0.01 eV (0.8%), a wider cell (where the site was the same) by 0.009 eV (0.7%), and more held layers by 0.03 eV (2.3%), where the percentages are of those energies' mean size.", "method": "Plane-wave PAW DFT in our DFT code. rev-vdW-DF2 made the structures and vibrations, from starts that learned potentials proposed, and r²SCAN+rVV10, optB88-vdW and RPBE are single points on those structures. optB88-vdW is close kin to rev-vdW-DF2, so their agreement shows little. RPBE has no dispersion, so it binds large fragments too weakly, to the slab and to each other. A star marks what is adsorbed. Energies are electronic, with no zero-point energy unless they say so. PET-MAD ran with D3 dispersion. The slab is Ni42Si48, with its lowest 51 atoms held, in a cell of 1.16 nm² by 25 Å, with a dipole correction. Its k-mesh is 2×2 shifted for structures and 3×3 shifted for energies, which are extrapolated from a Gaussian smearing of 0.2 eV. Each energy had a search for lower electronic states. rev-vdW-DF2's also tested for a magnet, and the other methods have spin only where it found one. Each layer is the lowest that was found with every copy whole and touching the slab, and with no atom of the slab over about 1.8 Å from its site. It has to repeat with the cell, so an order that doesn't fit is missed. Copies may not come within bonding distance, of about 1.25 single bonds, except by metal, Si or B atoms, or as bare P. Nothing here tests a layer against breaking up, or against a compound of the film.", "known_errors": ["Against 9 binding energies of H, O and small molecules on Ru, Rh and Ir, derived from measurements, the mean absolute error was 0.33 eV (29% of the mean size) in rev-vdW-DF2, 0.49 (43%) in r²SCAN+rVV10, 0.33 (29%) in optB88-vdW and 0.29 (25%) in RPBE. In rev-vdW-DF2, all of them were too strong. RPBE's error is mostly that of NH₃ and two alkanes, which it binds too weakly or not at all. In rev-vdW-DF2, 7 differences between them of over 0.2 eV (0.61 on average) were 25% off, and 100% had the right sign. So rev-vdW-DF2 missed our pass mark (0.2 eV and 25%, with differences under 50% off and 85% right in sign). Trends between faces are barely tested. No measured case had a halogen, a precursor or a large ligand, or was on Mo or a compound.", "Against the 7 densest layers seen in vacuum on Ru and Rh, the mean absolute error was 0.10 of a layer (17% of the mean size) in rev-vdW-DF2, 0.14 (23%) in r²SCAN+rVV10, 0.10 (17%) in optB88-vdW and 0.08 (14%) in RPBE. Ours end where one more molecule binds by under 30 kT, partly at assumed temperatures, and Cl's and Br's were 56% and 31% too dense in rev-vdW-DF2, though slow sticking may limit the measured ones. Against 2 measured falls of binding with coverage on Ru, the mean absolute error was 0.18 eV (41% of the mean size) in rev-vdW-DF2, 0.15 (34%) in r²SCAN+rVV10, 0.18 (40%) in optB88-vdW and 0.07 (16%) in RPBE. So rev-vdW-DF2 met our pass mark (20% in the layers, and 0.2 eV and 50% in the falls). No measured case was of a large ligand, or on Mo or a compound.", "For 42 random fragments and faces, a search twice as long from another seed differed by 0.010 eV a copy on average over 216 counts (4% of their mean change with coverage), and 0.24 at worst, where no atom of the slab had moved by over 0.8 Å. Where one had, it was 0.037 eV a copy on average over 69 counts (11% of their mean change with coverage), and 0.23 at worst.", "In 54 random cases with no spin in the narrower cells, VASP's r²SCAN+rVV10 gave the changes in a copy's mean energy with coverage within 0.011 eV of this program's on average (2.4% of their mean size), and 0.05 eV at worst."], "search": "At each count the learned potential PET-MAD began 80 to 112 relaxations, of ordered and random arrangements and of changes to the lowest. Another learned potential also ranked the lowest, with short anneals. DFT relaxed up to 5 of each count, and a lower one may exist.", "reaction": "CH4(g) + H2O(g) → CH3O* + 1.5 H2(g)", "how_to_read": "A further copy's energy is the mean for those added since the row before. Structures have z from the clean slab's highest atom, and leave out H. Distances between copies leave out H. Only the last listed copy vibrates, with everything else still, and it needn't be a typical one.", "clean_face_in_rev-vdW-DF2": {"sides_Å": [[12.21, 0.0], [-3.64, 9.48]], "repeats_of_its_smallest_cell": 3, "work_function_eV": 4.92, "highest_atoms_Å": "Ni -0.80 9.46 -1.69; Ni 4.48 6.30 -1.69; Ni 9.76 3.14 -1.69; Ni 3.29 2.61 -1.37; Ni 4.93 8.94 -1.37; Ni -2.00 5.78 -1.37; Si 1.27 3.45 -0.60; Si 6.56 0.29 -0.60; Si 8.20 6.61 -0.60; Ni 5.72 2.53 -0.51; Ni 7.36 8.85 -0.51; Ni 0.44 5.69 -0.52; Si 0.93 0.04 -0.30; Si 2.57 6.36 -0.30; Si 7.86 3.20 -0.30; Si 4.21 4.40 -0.20; Si 9.50 1.24 -0.20; Si -1.07 7.57 -0.20; Ni 1.14 8.19 -0.25; Ni 6.43 5.03 -0.25; Ni -0.50 1.86 -0.25; Si 4.20 0.91 0.00; Si 5.84 7.23 0.00; Si -1.08 4.07 0.00"}, "layers": [{"copies": 1, "per_nm²": 0.9, "each_further_copy_eV": {"rev-vdW-DF2": -0.37, "r²SCAN+rVV10": -0.44, "optB88-vdW": -0.48, "RPBE": 0.23, "range": "0.71 eV, 187% of their mean size (0.11 eV without RPBE)", "signs": "differ, but only by RPBE's"}, "in_rev-vdW-DF2": {"copies_by_their_bonds": {"O to 1 Si": 1}, "bonds_to_the_slab_Å": {"O–Si": "1.65"}, "mean_bader_charge_e": -0.81, "work_function_eV": 4.67, "largest_move_of_a_slab_atom_Å": 0.1, "the_last_copy's_wavenumbers_cm-1": "41 97 99 145 238 543 1042 1129 1150 1422 1435 1439 2901 2967 3019", "structure_Å": "C 3.54 2.03 2.52; O 3.63 0.93 1.62"}}, {"copies": 3, "per_nm²": 2.6, "each_further_copy_eV": {"rev-vdW-DF2": -0.37, "r²SCAN+rVV10": -0.44, "optB88-vdW": -0.48, "RPBE": 0.24, "range": "0.72 eV, 188% of their mean size (0.11 eV without RPBE)", "signs": "differ, but only by RPBE's"}, "mean_of_all_copies_eV": {"rev-vdW-DF2": -0.37, "r²SCAN+rVV10": -0.44, "optB88-vdW": -0.48, "RPBE": 0.24}, "in_rev-vdW-DF2": {"copies_by_their_bonds": {"O to 1 Si": 3}, "bonds_to_the_slab_Å": {"O–Si": "1.66"}, "to_the_nearest_other_copy_Å": "5.57", "mean_bader_charge_e": -0.81, "work_function_eV": 4.26, "largest_move_of_a_slab_atom_Å": 0.09, "the_last_copy's_wavenumbers_cm-1": "36 99 100 147 240 541 1041 1129 1149 1420 1435 1438 2896 2961 3011", "structure_Å": "C 3.54 2.02 2.52; O 3.65 0.91 1.63; C -1.70 5.18 2.53; O -1.64 4.08 1.62; C 5.18 8.34 2.52; O 5.29 7.24 1.63"}}, {"copies": 5, "per_nm²": 4.3, "each_further_copy_eV": {"rev-vdW-DF2": 0.05, "r²SCAN+rVV10": 0.02, "optB88-vdW": -0.07, "RPBE": 0.88, "range": "0.95 eV, 373% of their mean size (0.12 eV without RPBE)", "signs": "differ"}, "mean_of_all_copies_eV": {"rev-vdW-DF2": -0.2, "r²SCAN+rVV10": -0.25, "optB88-vdW": -0.32, "RPBE": 0.5}, "in_rev-vdW-DF2": {"copies_by_their_bonds": {"O to 1 Si": 4, "O to 2 Si": 1}, "bonds_to_the_slab_Å": {"O–Si": "1.66 to 1.89"}, "to_the_nearest_other_copy_Å": "3.04 to 3.70", "mean_bader_charge_e": -0.83, "work_function_eV": 3.79, "largest_move_of_a_slab_atom_Å": 0.27, "the_last_copy_is_bonded": "O to 1 Si", "the_last_copy's_wavenumbers_cm-1": "81 101 121 158 238 532 1051 1124 1152 1410 1424 1435 2886 2944 2995", "structure_Å": "C 10.64 3.40 2.71; O 10.63 4.39 1.68; C 9.60 7.91 2.14; O 10.22 8.45 0.93; C 1.04 10.76 2.70; O 0.09 10.54 1.65; C 2.74 4.10 2.32; O 3.90 4.41 1.56; C 4.48 7.72 2.41; O 5.65 7.35 1.69"}}, {"copies": 6, "per_nm²": 5.2, "each_further_copy_eV": {"rev-vdW-DF2": 0.0, "r²SCAN+rVV10": -0.03, "optB88-vdW": -0.19, "RPBE": 0.73, "range": "0.92 eV, 387% of their mean size (0.19 eV without RPBE)", "signs": "differ, but only by RPBE's"}, "mean_of_all_copies_eV": {"rev-vdW-DF2": -0.17, "r²SCAN+rVV10": -0.22, "optB88-vdW": -0.3, "RPBE": 0.54}, "in_rev-vdW-DF2": {"copies_by_their_bonds": {"O to 1 Si": 6}, "bonds_to_the_slab_Å": {"O–Si": "1.66 to 1.68"}, "to_the_nearest_other_copy_Å": "3.17 to 3.29", "mean_bader_charge_e": -0.81, "work_function_eV": 3.89, "largest_move_of_a_slab_atom_Å": 0.3, "the_last_copy's_wavenumbers_cm-1": "53 92 152 175 236 529 1014 1130 1146 1417 1436 1443 2917 2982 3001", "structure_Å": "C -2.56 4.50 2.41; O -1.35 4.23 1.71; C 6.01 6.76 2.73; O 5.38 7.46 1.66; C -0.89 7.75 2.65; O -1.64 7.43 1.47; C 2.71 4.11 2.30; O 3.88 4.40 1.55; C 4.81 1.33 2.68; O 3.82 1.08 1.67; C 9.84 1.03 2.63; O 8.99 1.22 1.49"}}, {"copies": 9, "per_nm²": 7.8, "each_further_copy_eV": {"rev-vdW-DF2": 0.5, "r²SCAN+rVV10": 0.46, "optB88-vdW": 0.34, "RPBE": 1.54, "range": "1.20 eV, 169% of their mean size (0.16 eV without RPBE)", "signs": "agree"}, "mean_of_all_copies_eV": {"rev-vdW-DF2": 0.05, "r²SCAN+rVV10": 0.01, "optB88-vdW": -0.08, "RPBE": 0.87}, "in_rev-vdW-DF2": {"copies_by_their_bonds": {"O to 1 Si": 7, "O to 2 Si": 1, "O to 1 Ni and 1 Si": 1}, "bonds_to_the_slab_Å": {"O–Ni": "2.14", "O–Si": "1.66 to 1.92"}, "to_the_nearest_other_copy_Å": "2.68 to 3.05", "mean_bader_charge_e": -0.81, "work_function_eV": 3.4, "largest_move_of_a_slab_atom_Å": 0.39, "the_last_copy_is_bonded": "O to 1 Si", "the_last_copy's_wavenumbers_cm-1": "109 150 206 238 280 509 1050 1134 1154 1416 1433 1448 2912 2975 3009", "structure_Å": "C -0.58 4.43 2.72; O -1.43 4.06 1.64; C 3.08 3.77 2.35; O 4.17 4.16 1.53; C 8.01 0.93 2.06; O 8.68 1.74 1.05; C 3.81 0.45 2.89; O 4.26 1.13 1.73; C 5.63 6.93 2.88; O 5.87 7.67 1.69; C 7.50 4.00 2.55; O 7.77 4.26 1.17; C 2.27 7.31 2.53; O 3.07 6.71 1.52; C 0.29 0.78 2.51; O 1.29 0.42 1.56; C -2.56 6.97 2.26; O -1.36 7.28 1.56"}}, {"copies": 10, "per_nm²": 8.6, "mean_of_all_copies_eV": {"rev-vdW-DF2": 0.18, "r²SCAN+rVV10": 0.15, "optB88-vdW": 0.04, "RPBE": 1.04}, "in_rev-vdW-DF2": {"copies_by_their_bonds": {"O to 1 Si": 8, "O to 1 Ni and 1 Si": 1, "O to 2 Si": 1}, "bonds_to_the_slab_Å": {"O–Ni": "2.07", "O–Si": "1.65 to 1.83"}, "to_the_nearest_other_copy_Å": "2.53 to 2.99", "mean_bader_charge_e": -0.81, "work_function_eV": 3.35, "largest_move_of_a_slab_atom_Å": 1.04, "the_last_copy_is_bonded": "O to 2 Si", "the_last_copy's_wavenumbers_cm-1": "208 235 288 346 362 534 899 1113 1151 1404 1431 1442 2951 3035 3069", "structure_Å": "C 7.54 4.22 2.44; O 7.83 4.25 1.04; C 3.97 0.39 2.86; O 4.29 1.12 1.69; C 2.19 7.12 2.48; O 3.05 6.61 1.48; C 5.46 6.95 2.91; O 6.11 6.81 1.67; C -0.53 4.41 2.69; O -1.46 4.10 1.66; C 3.28 3.74 2.33; O 4.30 4.16 1.47; C 0.83 1.08 2.50; O 1.54 0.51 1.42; C -2.59 7.07 2.19; O -1.36 7.32 1.53; C 6.38 10.12 3.43; O 6.42 9.52 2.15; C 7.45 1.22 2.09; O 8.47 1.75 1.19"}}, {"copies": 12, "per_nm²": 10.4, "mean_of_all_copies_eV": {"rev-vdW-DF2": 0.45, "r²SCAN+rVV10": 0.43, "optB88-vdW": 0.31, "RPBE": 1.41}, "in_rev-vdW-DF2": {"copies_by_their_bonds": {"O to 1 Si": 9, "O to 2 Si": 3}, "bonds_to_the_slab_Å": {"O–Si": "1.69 to 1.96"}, "to_the_nearest_other_copy_Å": "2.58 to 2.66", "mean_bader_charge_e": -0.82, "work_function_eV": 3.26, "largest_move_of_a_slab_atom_Å": 0.69, "the_last_copy_is_bonded": "O to 1 Si", "the_last_copy's_wavenumbers_cm-1": "175 204 245 268 389 529 1087 1156 1186 1420 1449 1472 2885 2967 3063", "structure_Å": "C 3.00 8.57 2.28; O 3.05 9.62 1.36; C 4.78 3.95 3.10; O 4.31 3.37 1.90; C -0.92 4.08 2.89; O -1.45 3.67 1.64; C 4.37 0.92 2.89; O 3.83 0.51 1.64; C 6.01 7.24 2.89; O 5.47 6.83 1.64; C 1.36 2.24 2.28; O 1.41 3.29 1.36; C -0.51 7.11 3.10; O -0.97 6.53 1.90; C -2.74 8.72 2.18; O -2.11 8.61 0.88; C 2.55 5.56 2.18; O 3.18 5.45 0.88; C 7.83 2.40 2.18; O 8.46 2.29 0.88; C 6.42 10.28 3.09; O 5.95 9.69 1.90; C 8.28 5.40 2.28; O 8.33 6.45 1.36"}}, {"copies": 13, "per_nm²": 11.2, "mean_of_all_copies_eV": {"rev-vdW-DF2": 0.65, "r²SCAN+rVV10": 0.63, "optB88-vdW": 0.5, "RPBE": 1.61}, "in_rev-vdW-DF2": {"copies_by_their_bonds": {"O to 1 Si": 10, "O to 1 Ni and 1 Si": 2, "O to 2 Si": 1}, "bonds_to_the_slab_Å": {"O–Ni": "2.04 to 2.17", "O–Si": "1.65 to 1.94"}, "to_the_nearest_other_copy_Å": "2.57 to 2.90", "mean_bader_charge_e": -0.81, "work_function_eV": 2.89, "largest_move_of_a_slab_atom_Å": 1.7, "the_last_copy_is_bonded": "O to 1 Ni and 1 Si", "the_last_copy's_wavenumbers_cm-1": "212 269 278 368 439 486 1023 1125 1182 1397 1468 1498 3051 3139 3188", "structure_Å": "C 7.02 4.84 2.98; O 7.63 4.67 1.69; C 3.80 0.53 2.84; O 3.96 1.18 1.61; C 6.65 1.12 2.38; O 6.76 2.23 1.50; C 5.44 7.37 2.86; O 6.10 7.13 1.65; C 2.53 7.41 2.49; O 3.26 6.92 1.39; C 1.05 1.26 2.30; O 1.36 0.25 1.38; C 8.75 2.60 4.19; O 8.94 2.76 2.81; C -1.08 4.16 3.09; O -1.32 4.58 1.77; C 9.12 7.14 2.25; O 9.72 7.06 0.93; C -0.53 7.12 3.85; O -0.42 7.16 2.45; C 10.34 0.46 2.49; O 9.28 0.42 1.57; C 4.31 3.71 2.55; O 4.48 4.47 1.37; C 1.58 4.61 1.89; O 1.68 4.46 0.48"}}, {"copies": 14, "per_nm²": 12.1, "mean_of_all_copies_eV": {"rev-vdW-DF2": 0.89, "r²SCAN+rVV10": 0.88, "optB88-vdW": 0.74, "RPBE": 1.87}, "in_rev-vdW-DF2": {"copies_by_their_bonds": {"O to 1 Si": 11, "O to 2 Si": 3}, "bonds_to_the_slab_Å": {"O–Si": "1.65 to 2.16"}, "to_the_nearest_other_copy_Å": "2.46 to 2.88", "mean_bader_charge_e": -0.83, "work_function_eV": 2.71, "largest_move_of_a_slab_atom_Å": 1.66, "the_last_copy_is_bonded": "O to 2 Si", "the_last_copy's_wavenumbers_cm-1": "229 252 282 327 464 524 1028 1149 1169 1431 1440 1458 3036 3152 3187", "structure_Å": "C 4.36 1.76 2.87; O 4.55 1.89 1.48; C 0.99 0.47 2.40; O 0.80 0.72 1.01; C -0.46 4.20 3.07; O -0.28 4.38 1.70; C 2.32 6.80 2.29; O 3.29 6.57 1.25; C 3.69 4.88 4.22; O 4.38 4.86 2.99; C 10.32 1.09 2.34; O 9.64 1.17 1.12; C 9.23 3.79 1.67; O 8.25 3.80 0.66; C 0.41 8.44 3.46; O 0.11 8.69 2.08; C 6.81 3.33 3.92; O 6.62 3.11 2.57; C 5.30 7.84 3.08; O 5.71 8.03 1.76; C 7.15 0.53 1.86; O 7.08 1.41 0.72; C -1.91 6.81 3.66; O -1.28 6.62 2.42; C 7.61 6.09 2.64; O 8.42 6.59 1.61; C 2.14 3.12 1.86; O 2.67 4.20 1.08"}}], "denser_layers": "With 15 copies DFT's relaxations left no such layer: one of the slab's atoms left its site (3 starts). ", "lower_structures": ["In rev-vdW-DF2, with 14 in the cell, a start in which one of the slab's atoms left its site ended 1.87 eV a cell lower, so that layer is at best metastable."], "whether_the_methods_agree_on_further_copies": {"margin_eV": 0.05, "on_each_member's_sign": {"agree": 1, "disagree": 4}, "on_each_pair's_order": {"agree": 8, "disagree": 0, "too_close_to_tell": 2}}, "doubts": ["Some of these results are doubtful; see the notes after them."], "notes_on_the_results": {"doubts": ["With 10, 13, 14 in the cell, atoms of the slab move by up to 1.7 Å, which the listed structures don't show. So those energies include a lifting of atoms or a rebuilding of the face, which wasn't searched for itself. They can lie several eV a cell above the lowest, so no further copy's energy is listed between such a row and the next."]}, "run_times": ["a search for a fragment's layers with the learned potential PET-MAD (170 atoms): 7,179 s on 16 vCPUs (AMD EPYC).", "anneals by molecular dynamics, and relaxations with a learned potential, and not DFT, 10 runs (95 to 165 atoms): 86 to 158 s each on one shared H100.", "relaxations with a learned potential, and not DFT, 10 runs (95 to 165 atoms): 2 to 3 s each on one shared H100.", "rev-vdW-DF2 relaxation of a slab in our DFT code, 41 runs (90 to 165 atoms): 40 to 833 s each on 16 vCPUs (AMD EPYC).", "rev-vdW-DF2 single point on a slab in our DFT code, with a search for lower electronic states, 11 runs (90 to 160 atoms): 27 to 519 s each on 16 vCPUs (AMD EPYC).", "r²SCAN+rVV10 single point on a slab in our DFT code, with a search for lower electronic states, 10 runs (90 to 160 atoms): 126 to 305 s each on 16 vCPUs (AMD EPYC).", "optB88-vdW single point on a slab in our DFT code, with a search for lower electronic states, 10 runs (90 to 160 atoms): 44 to 111 s each on 16 vCPUs (AMD EPYC).", "RPBE single point on a slab in our DFT code, with a search for lower electronic states, 10 runs (90 to 160 atoms): 29 to 72 s each on 16 vCPUs (AMD EPYC).", "rev-vdW-DF2 force constants of an adsorbate by finite differences in our DFT code, 9 runs (95 to 160 atoms): 544 to 684 s each on 16 vCPUs (AMD EPYC)."]}